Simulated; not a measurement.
{"formula": "Sr2Au4Sn3Bi", "space_group": "P-4m2", "property": "Mössbauer parameters", "of": {"nucleus": "197Au"}, "method": {"name": "r²SCAN", "program": "dft", "known_error": "Those of linear gold(I) were 11 to 38% too small, and those of square-planar gold(III) up to 1.9 mm/s off, most of all where the measured one is near zero."}, "notes": ["Spin–orbit coupling is left out, which can move the gradients at and beside Au, Sn and Bi. In our tests it moved some heavy elements' by next to nothing, and Bi's in Bi₂Se₃ by over half.", "The line was fitted to shifts from −1.47 to +2.45 mm/s, so one outside that range may be further off."], "values": {"sites": {"Au1": {"isomer_shift_mm_per_s": null, "quadrupole_splitting_mm_per_s": -0.73, "Vzz_1e21_V_per_m2": -6.93, "asymmetry": 0, "Vzz_axis": "along c"}, "Au2": {"isomer_shift_mm_per_s": null, "quadrupole_splitting_mm_per_s": -0.76, "Vzz_1e21_V_per_m2": -7.18, "asymmetry": 0, "Vzz_axis": "along c"}, "Au3": {"isomer_shift_mm_per_s": null, "quadrupole_splitting_mm_per_s": -0.84, "Vzz_1e21_V_per_m2": -7.87, "asymmetry": 0.24, "Vzz_axis": "along c (towards a neighbouring Sn)"}}}, "structure": {"cell": {"a": 4.764, "c": 11.439}, "sites": [["Sr", "2g", 0, 0.5, 0.2344], ["Au", "1a", 0, 0, 0], ["Au", "1b", 0.5, 0.5, 0], ["Au", "2g", 0, 0.5, 0.6451], ["Sn", "1c", 0.5, 0.5, 0.5], ["Sn", "2g", 0, 0.5, 0.8768], ["Bi", "1d", 0, 0, 0.5]], "relaxed_in": "r²SCAN", "starting_structure": "a calculated one from the Alexandria database"}, "ground_state": {"method": "r²SCAN", "program": "dft", "energy_above_hull_meV_per_atom": 14, "magnetic_order": "none"}, "notes_on_the_results": {"notes": ["The parameters are for atoms at rest. Velocities are for the γ ray of 77.3 keV. The splitting has the sign of eQVzz, for the ground level's tabulated quadrupole moment Q of +547 mb (Stone, IAEA, INDC(NDS)-0833, 2021). A site's number counts its element's sites in the structure's order.", "At Au1 the isomer shift comes out as +2.76 mm/s.", "At Au2 the isomer shift comes out as +2.78 mm/s.", "At Au3 the isomer shift comes out as +3.33 mm/s.", "By Löwdin's projections in the DFT code, Au1's d orbitals hold 9.66 electrons, and dxy + dx²−y² − (dxz + dyz)/2 − dz² is +0.01, with z along the axis of Vzz; Au2's d orbitals hold 9.66 electrons, and dxy + dx²−y² − (dxz + dyz)/2 − dz² is +0.01, with z along the axis of Vzz; Au3's d orbitals hold 9.65 electrons, and dxy + dx²−y² − (dxz + dyz)/2 − dz² is +0.02, with z along the axis of Vzz. These counts move charge from anions to cations, so they compare only between sites with like neighbours, and to about 0.03 electron. A positive imbalance makes Vzz more positive, but uneven p orbitals, which aren't counted, often outweigh it.", "The isomer shift is against a source in Pt, from the density at the nucleus by a straight line that is fitted to the measured shifts of 12 sites. It misses those by nearly a fifth of their range, so the shift isn't given as a value."]}, "run_times": {"this_property": ["r²SCAN single point with electric field gradients (10 atoms, 1,440 k-points): 4.2 min on 4 vCPUs (Intel Xeon).", "r²SCAN single point with electric field gradients on a coarser k-mesh as a check (10 atoms, 726 k-points): 2.3 min on 4 vCPUs (Intel Xeon).", "r²SCAN single point (10 atoms, 384 k-points): 50 s on 4 vCPUs (AMD EPYC).", "Together these used 29 vCPU-minutes."]}}